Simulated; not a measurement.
{"formula": "CrNiAl12", "space_group": "Amm2", "property": "relaxed structure and formation energy", "method": {"name": "r²SCAN", "program": "dft", "known_error": "On magnetic metals in our tests, it missed measured formation enthalpies by 0.08 eV per atom and volumes by 2% on average. Its competing phases and elements may have used any of our builds. Put on one zero, their energies agreed within 0.13 meV per atom in nine of ten, but about one magnetic run in fifty ended in another state."}, "notes": ["A learned potential took the relaxation's first steps, and DFT finished it. No distortion of lower symmetry was looked for, except any that an order of spins or orbitals brings, so the crystal may be unstable against one.", "The hull is built from a list of measured and predicted phases of these elements, in the same method. Most of those were relaxed by a learned potential and then loosely by DFT, which in a few left the potential's cell as it was.", "In our tests the cohesive energies of 22 transition metals missed by 0.4 eV per atom on average, and a compound carries its elements' errors in proportion.", "The states at the Fermi level are averaged over about 0.1 eV.", "A label such as Al1 counts that element's sites, in the structure's order.", "The formation energy is relative to antiferromagnetic bcc Cr, ferromagnetic fcc Ni and fcc Al.", "Our list of phases has no other structure of this formula, so none was compared.", "r²SCAN puts the magnetic metals Cr, Fe and Co too low in energy beside many of their compounds, so one that has been made can seem unstable, most of all where that element is among its competing phases. In our tests, the formation energies of CoSb, Co₂P, Zr₂Co, HfCo₂, FeGe, FeSi and Cr₃Si lay about 0.1 to 0.2 eV per atom above measured ones, but those of Pt's alloys with Cr or Fe (CrPt₃, FePt, FePt₃ and Fe₃Pt) lay about as far below.", "r²SCAN can give a metal moments that are too large, or that the real one lacks, and can choose the wrong order."], "structure": {"cell": {"a": 8.699, "b": 7.457, "c": 6.53}, "sites": [["Cr", "2a", 0, 0, 0], ["Ni", "2b", 0.5, 0, 0.0673], ["Al", "4c", 0.1513, 0, 0.6802], ["Al", "4c", 0.3467, 0, 0.3856], ["Al", "4d", 0, 0.181, 0.3284], ["Al", "4e", 0.5, 0.1827, 0.7389], ["Al", "8f", 0.2526, 0.1781, 0.0285]], "relaxed_in": "r²SCAN", "before_relaxation": {"source": "a calculated one, made by putting other elements into a structure from the Materials Project or the Crystallography Open Database and relaxing it with the learned potential PET-OMat", "space_group": "Amm2", "cell": {"a": 8.822, "b": 7.551, "c": 6.514}, "sites": [["Cr", "2a", 0, 0, 0], ["Ni", "2b", 0.5, 0, 0.0757], ["Al", "4c", 0.1495, 0, 0.68], ["Al", "4c", 0.3493, 0, 0.3945], ["Al", "4d", 0, 0.1834, 0.3267], ["Al", "4e", 0.5, 0.1822, 0.7465], ["Al", "8f", 0.251, 0.1766, 0.0329]]}}, "values": {"formation_energy_eV_per_atom": -0.119, "energy_above_hull_meV_per_atom": 56, "cohesive_energy_eV_per_atom": 3.78, "band_gap_eV": 0.0, "states_at_fermi_level_per_eV_per_atom": 0.3, "unenhanced_sommerfeld_coefficient_mJ_per_K2_per_mol_of_atoms": 0.7, "density_g_per_cm3": 3.41, "volume_Å3_per_atom": 15.13, "magnetic_order": "antiferromagnetic", "kind_of_order_is_decided_in_this_method": true, "net_moment_μB_per_formula_unit": 0.0, "dimensions_of_bonding": 3, "is_polar": true, "nearest_neighbours_Å": {"Cr–Al": 2.47, "Ni–Al": 2.47}, "neighbours": {"Cr": "10 Al at 2.47 to 2.63 Å", "Ni": "10 Al (2 at 2.47, 6 at 2.54 and 2 at 2.62 Å)", "Al1": "1 Cr at 2.47 Å and 10 Al at 2.57 to 2.97 Å", "Al2": "1 Ni at 2.47 Å and 10 Al at 2.57 to 2.99 Å", "Al3": "2 Cr at 2.53 and 2.63 Å and 9 Al at 2.70 to 2.97 Å", "Al4": "2 Ni at 2.54 and 2.62 Å and 9 Al at 2.73 to 2.99 Å", "Al5": "1 Ni at 2.54 Å, 1 Cr at 2.57 Å and 9 Al at 2.66 to 2.94 Å"}, "lowest_mixture_of_other_formulas": [{"formula": "Al", "share_of_atoms": 0.429}, {"formula": "CrAl3", "space_group": "I4/mmm", "share_of_atoms": 0.286, "formation_energy_eV_per_atom": -0.201, "structure_is_from": "the Materials Project"}, {"formula": "NiAl3", "space_group": "Pnma", "share_of_atoms": 0.286, "formation_energy_eV_per_atom": -0.412, "structure_is_from": "the Materials Project"}], "energy_above_that_mixture_meV_per_atom": 56}, "run_times": {"relaxation_and_ground_state": ["The learned potential PET-OMat, first guess at the structure, which DFT may not use (14 atoms): 9 s on 4 vCPUs (Intel Xeon).", "r²SCAN single point, 2 runs (14 atoms): 9 s (48 k-points, spin-polarised) and 15 s (216 k-points, light settings) on 4 vCPUs (AMD EPYC).", "r²SCAN single point, 19 runs (spin-polarised): from 10 s (14 atoms, 256 k-points, light settings) to 1.8 min (56 atoms, 54 k-points, light settings) on 16 vCPUs (AMD EPYC), summing to 9.4 min.", "r²SCAN relaxation, 10 runs (spin-polarised): from 19 s (14 atoms, 192 k-points, 5 steps) to 86 s (28 atoms, 240 k-points, 5 steps) on 16 vCPUs (AMD EPYC), summing to 7.7 min.", "r²SCAN single point with band energies (28 atoms, 240 k-points, bands at 108 k-points, spin-polarised): 91 s on 16 vCPUs (AMD EPYC).", "Together these used 5.0 vCPU-hours."]}}